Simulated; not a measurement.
{"formula": "WFe5", "space_group": "P4/mmm", "property": "Bader charges", "method": {"name": "r²SCAN, with Bader's analysis of the density", "program": "our DFT code", "known_error": "In our tests on over 100 crystals, our DFT code's and VASP's mean charges of an element differed by 0.01 e in the median, and by about 0.3 e at most, in perchlorates, where our DFT code's match a calculation with all the electrons."}, "notes": ["Sites are numbered by element in the order of the structure's list, and are given only where an element's atoms differ by 0.05 e or more.", "A Bader charge is not an oxidation state: in a salt it's usually smaller, and in an alloy it also counts how the atoms share the space.", "Our own script averages the atoms' charges, and gives any maximum of the density on a bond between two like atoms of a non-metal or metalloid to those atoms.", "Electrons between the atoms, as in an electride, count as an atom's unless the density has a maximum there.", "The values leave out spin–orbit coupling.", "The remaining notes are on the crystal's structure and ground state.", "r²SCAN puts the magnetic metals Cr, Fe and Co too low in energy beside many of their compounds, so one that has been made can seem unstable, most of all where that element is among its competing phases.", "r²SCAN can give a metal moments that are too large, or that the real one lacks, and can choose the wrong order."], "structure": {"cell": {"a": 2.901, "c": 8.732}, "sites": [["W", "1a", 0, 0, 0], ["Fe", "1d", 0.5, 0.5, 0.5], ["Fe", "2g", 0, 0, 0.3377], ["Fe", "2h", 0.5, 0.5, 0.1792]], "relaxed_in": "r²SCAN", "starting_structure": "a calculated one from the Alexandria database"}, "values": {"mean_charges_e": {"W": 0.23, "Fe": -0.05}, "charges_of_unlike_sites_e": {"Fe1": 0.02, "Fe2": 0.02, "Fe3": -0.15}, "mean_basin_volumes_Å3": {"W": 15.2, "Fe": 11.7}}, "ground_state": {"method": "r²SCAN", "program": "our DFT code", "energy_above_hull_meV_per_atom": 72, "magnetic_order": "ferromagnetic"}, "run_times": {"this_property": ["Our DFT code, r²SCAN single point with Bader charges (6 atoms, 1,152 k-points, spin-polarised): 70 s on 4 vCPUs (AMD EPYC)."]}}